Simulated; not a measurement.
{"formula": "GdCuSnTe3", "space_group": "Cmcm", "property": "Mössbauer parameters", "of": {"nucleus": "119Sn"}, "method": {"name": "r²SCAN+rVV10", "program": "dft", "known_error": "In our tests its isomer shifts missed 27 measured ones by 0.12 mm/s on average, and its splittings were typically a quarter off, and too large for tin(II)."}, "notes": ["The parameters are for atoms at rest. Velocities are for the γ ray of 23.87 keV. The splitting has the sign of eQVzz, for the excited level's tabulated quadrupole moment Q of −132 mb (Stone, IAEA, INDC(NDS)-0833, 2021).", "The hyperfine field rests on the calculated magnetic order, leaves out its orbital and dipolar parts, and isn't given as a value. At Sb in Pd₂MnSb it was 15% too large (Phys. Rev. C 13, OSTI 7362589).", "The isomer shift is against CaSnO₃ or SnO₂, from the density at the nucleus by a straight line that is fitted to the measured shifts of 27 sites. How well it ranks similar crystals hasn't been tested.", "Spin–orbit coupling is left out, which can move the gradients at and beside Gd, Sn and Te. In our tests it moved some heavy elements' by next to nothing, and Bi's in Bi₂Se₃ by over half.", "The gradients are those of the magnetic state, whose order, uneven filling of the orbitals or slight distortion can give a site a gradient or an asymmetry that the structure's symmetry forbids.", "The remaining notes are on the crystal's structure and ground state.", "Without spin–orbit coupling, a narrow gap in r²SCAN+rVV10 of a compound of Sb, Te, Hg or Tl can be too wide as well as too narrow.", "With spin–orbit coupling a gap in r²SCAN+rVV10 is usually too narrow, so it needn't be nearer the real one than the gap without.", "r²SCAN+rVV10 can choose the wrong magnetic order, or give one to a crystal that really has none."], "caution": "The crystal's structure or ground state is in some doubt; see the notes after the results.", "structure": {"cell": {"a": 4.241, "b": 14.361, "c": 11.219}, "sites": [["Gd", "4a", 0, 0, 0], ["Cu", "4c", 0, 0.4724, 0.25], ["Sn", "4c", 0, 0.7658, 0.25], ["Te", "4c", 0, 0.0855, 0.25], ["Te", "8f", 0, 0.3541, 0.0706]], "relaxed_in": "r²SCAN+rVV10", "starting_structure": "a calculated one from the Open Quantum Materials Database"}, "values": {"sites": {"Sn": {"isomer_shift_mm_per_s": 3.73, "quadrupole_splitting_mm_per_s": 0.42, "Vzz_1e21_V_per_m2": -4.8, "asymmetry": 0.55, "Vzz_axis": "along a", "contact_hyperfine_field_T": null}}}, "ground_state": {"method": "r²SCAN+rVV10", "program": "dft", "energy_above_hull_meV_per_atom": 47, "magnetic_order": "antiferromagnetic", "kind_of_order_is_decided_in_this_method": false}, "notes_on_the_results": {"notes": ["At Sn the calculation gives a contact hyperfine field of zero.", "By Löwdin's projections, Sn's valence shell holds 1.93 s and 1.76 p electrons, of which the p orbital along the axis of Vzz holds 0.62 electrons, and the two across it 0.57 each on average. These counts move charge from anions to cations, so they compare only between sites with like neighbours, and to about 0.03 electron. In our tests an imbalance of under 0.2 electron followed the gradient poorly. In a few test crystals an s electron was worth about +3.6 mm/s of shift, and a p electron −0.4.", "The remaining notes are on the crystal's structure and ground state.", "The magnetic order is undecided, since the lowest states are too close to rank with confidence.", "The gap depends on the order: in r²SCAN+rVV10 and on the same k-points, another state, with a net moment of 7.0 μB per formula unit, has a gap that is 0.17 eV narrower."]}, "run_times": {"this_property": ["r²SCAN+rVV10 single point with electric field gradients (12 atoms, 108 k-points, spin-polarised): 62 s on 16 vCPUs (Intel Xeon).", "r²SCAN+rVV10 single point (12 atoms, 108 k-points, spin-polarised): 1.7 min on 16 vCPUs (Intel Xeon).", "Together these used 44 vCPU-minutes."]}}